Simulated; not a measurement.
{"formula": "BaGa2Ge2O8", "space_group": "P2_1/c", "property": "refractive index and optical absorption", "method": {"name": "r²SCAN by independent particles, moved to HSE06's gap, without excitons, local fields, phonons or spin–orbit coupling", "program": "dft", "known_error": "In our tests on 54 crystals with direct gaps over 1.2 eV, it missed the refractive index measured below the gap by 3% on average, while Abbe numbers were about a quarter too high, and absorption near the edge was often only half the measured."}, "notes": ["The remaining notes are on the crystal's structure and ground state.", "The gap in r²SCAN is typically 20 to 30% too narrow, by our tests."], "values": {"refractive_index_at_long_wavelengths": 1.66, "electronic_permittivity": 2.77, "refractive_index_at_589_nm": 1.68, "refractive_index_at_589_nm_by_polarisation": {"at 5° from c": 1.68, "nearly perpendicular to the bc plane": 1.69, "along b": 1.69}, "birefringence_at_long_wavelengths": 0.011, "birefringence_at_589_nm": 0.012, "abbe_number": 50, "onset_of_direct_absorption_at_1_per_μm_eV": 5.63, "onset_above_band_gap_eV": 0.31, "onset_of_direct_absorption_at_10_per_μm_eV": 6.14, "direct_absorption_at_589_nm_per_μm": 0, "efficiency_of_an_ideal_solar_cell_0.5_μm_thick_by_direct_absorption_percent": 0.0}, "structure": {"cell": {"a": 8.794, "b": 9.954, "c": 9.372, "beta": 90.32}, "sites": [["Ba", "4e", 0.2499, 0.0879, 0.1087], ["Ga", "4e", 0.0712, 0.6919, 0.0615], ["Ga", "4e", 0.4328, 0.0798, 0.7288], ["Ge", "4e", 0.0628, 0.0835, 0.7355], ["Ge", "4e", 0.4386, 0.6961, 0.065], ["O", "4e", 0.006, 0.0771, 0.3027], ["O", "4e", 0.0587, 0.6336, 0.6257], ["O", "4e", 0.0629, 0.1916, 0.5898], ["O", "4e", 0.2447, 0.0879, 0.8137], ["O", "4e", 0.2609, 0.6433, 0.0065], ["O", "4e", 0.4297, 0.1906, 0.5746], ["O", "4e", 0.4411, 0.6363, 0.624], ["O", "4e", 0.4928, 0.0896, 0.2992]], "relaxed_in": "r²SCAN", "starting_structure": "a measured one from the Crystallography Open Database"}, "ground_state": {"method": "r²SCAN", "program": "dft", "energy_above_hull_meV_per_atom": 0, "magnetic_order": "none"}, "notes_on_the_results": {"notes": ["Every transition is moved up by 1.20 eV, which makes the least direct gap 5.32 eV, as in HSE06. That is also its band gap.", "The transition across r²SCAN's least direct gap, at Γ, is forbidden or nearly so: its Kane energy 2|p|²/m is under 0.01 eV. The first transition at that point whose mean Kane energy is 1 eV or more lies 0.31 eV higher.", "Direct absorption that is under 1 per μm, but can still matter in a thick piece, begins at the least direct gap of 5.32 eV.", "The polarisations' onsets lie close together: their spread, from where one reaches 1 per μm to where all do, is 0.05 eV.", "Up to 12 eV, the mean ε₂, smoothed, has a peak of 2.3 at 9.3 eV.", "The onsets share the error of HSE06's gap. In our tests on crystals other than halides to which it gave 4 to 6 eV, HSE06 missed 14 measured band gaps by 0.4 eV on average, nearly always too narrow, and 28 edges of absorption by as much, either way.", "The remaining notes are on the crystal's structure and ground state.", "An estimate puts this formula's other structure higher. It rests on a stored DFT result in the DFT code's r²SCAN+rVV10, shifted by a fit to the scale of the DFT code's r²SCAN. Only the shift depends on a structure that a learned potential relaxed."]}, "run_times": {"this_property": ["HSE06 single point with band energies (52 atoms, 8 k-points, bands at 5 k-points): 62 s on 32 vCPUs (AMD EPYC).", "r²SCAN single point with independent-particle optics, 2 runs (52 atoms, 24 k-points): 43 s (1 k-point for the optics, 114 empty bands) and 27 min (188 empty bands) on 16 vCPUs (AMD EPYC).", "Together these used 8.0 vCPU-hours."]}}